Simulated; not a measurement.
{"formula": "Ca5Pd6Sn6", "space_group": "Im-3m", "property": "electric field gradients and quadrupole couplings", "method": {"name": "r²SCAN", "program": "our DFT code", "known_error": "In our tests on 74 crystals, 83 quadrupole couplings of various elements lay typically 10% from the measured ones, and within 25% four times in five, though small ones can be far off."}, "notes": ["The gradients are for atoms at rest. Vzz is the tensor's principal value of largest size. A coupling is the size of eQVzz/h, for the isotope's tabulated quadrupole moment Q (Stone, IAEA, INDC(NDS)-0833, 2021). A site's number counts its element's sites in the structure's order.", "Spin–orbit coupling is left out, which can move the gradients at and beside Sn. In our tests it moved some heavy elements' by next to nothing, and Bi's in Bi₂Se₃ by over half.", "The gradient at Pd is what is left of large parts that cancel. In our repeats of gradients over 0.3 × 10²¹ V/m² that passed our other checks, our DFT code's and VASP's sizes differed by over a quarter at 3 of 36 sites of Pd and 12 of 55 of Pt."], "caution": "Some of these results are doubtful; see the notes after them.", "values": {"sites": {"Ca1": {"Vzz_1e21_V_per_m2": 0.0}, "Ca2": {"Vzz_1e21_V_per_m2": 2.57, "asymmetry": 0.0, "Vzz_axis": "along ⟨111⟩", "isotope": "43Ca", "quadrupole_coupling_size_MHz": 2.53, "highest_NQR_line_MHz": 0.543}, "Pd": {"Vzz_1e21_V_per_m2": -5.76, "asymmetry": 0.0, "isotope": "105Pd", "quadrupole_coupling_size_MHz": 91.9, "highest_NQR_line_MHz": 27.6}, "Sn": {"Vzz_1e21_V_per_m2": -0.91, "asymmetry": 0.0}}}, "structure": {"cell": {"a": 9.199}, "sites": [["Ca", "2a", 0, 0, 0], ["Ca", "8c", 0.25, 0.25, 0.25], ["Pd", "12d", 0.25, 0, 0.5], ["Sn", "12e", 0.3403, 0, 0]], "relaxed_in": "r²SCAN", "starting_structure": "a guess, made by putting other elements into another crystal's structure, and relaxing or resizing it with learned potentials"}, "ground_state": {"method": "r²SCAN", "program": "our DFT code", "energy_above_hull_meV_per_atom": 22, "magnetic_order": "none"}, "notes_on_the_results": {"notes": ["At Pd and Sn, a coarser mesh of k-points may change the gradient by up to a quarter, or by 0.04 × 10²¹ V/m² where it is small."]}, "run_times": {"this_property": ["Our DFT code, r²SCAN single point with electric field gradients (17 atoms, 8×8×8 k-mesh): 24 s on 16 vCPUs (Intel Xeon).", "Our DFT code, r²SCAN single point with electric field gradients (17 atoms, 7×7×7 k-mesh): 39 s on 4 vCPUs (Intel Xeon).", "Together these used 9.0 vCPU-minutes."]}}